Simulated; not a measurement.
{"formula": "La3Pd4Si2", "space_group": "C2/m", "property": "orbital make-up of the electronic states", "method": {"name": "r²SCAN, with Löwdin's projections of the states", "program": "our DFT code", "known_error": "In our tests on 61 crystals, our DFT code and VASP agreed within 0.05 eV on a centre and 1 point on a share nine times in ten, but another choice of orbitals often changes a share by 10 to 60% of itself, and typically moves a centre by 0.1 eV, or by 0.3 for an early metal's d and 0.7 for a metal's p."}, "notes": ["Our DFT code projects the states on free atoms' orbitals, made orthogonal by Löwdin's method, and our own script averages over energy, so counts and shares are approximate.", "A shell's centre is the mean energy of the middle 80% of its filled states, over all its element's atoms, and its marks are the means around their 10% and 90% points. Its count includes its share of the bonds, so a formally empty shell has one too.", "Energies are from the Fermi level, and states are counted down to −12 eV, or −17 for La 5d and Si 3p. A shell may have gaps between its marks, so its centre is a mean and needn't be a level. Weight in a distant band can pull a mark far out, and the centre too.", "Densities of states are of both spins, and are converged to about 5%, except beside narrow peaks and in dips. Those at the Fermi level are averaged over about 0.1 eV, so beside a steep edge they take in its tail.", "The rest of the states lies in shells that aren't named, such as most elements' outer s, or in no orbital, as between the atoms. Most metals' empty p shells aren't projected on, so their neighbours' counts and shares take in part of that weight.", "The d shell of La is wide enough to take in part of the neighbours' states, so its weight in the filled states and at the Fermi level can be too high.", "The f shell of La is empty in the free atom, so its count is mixed in from other states, and its weight in the filled states and at the Fermi level depends much on the projection."], "structure": {"cell": {"a": 11.229, "b": 4.288, "c": 9.016, "beta": 114.16}, "sites": [["La", "2a", 0, 0, 0], ["La", "4i", 0.3725, 0, 0.3057], ["Pd", "4i", 0.1504, 0, 0.4338], ["Pd", "4i", 0.2854, 0, 0.9265], ["Si", "4i", 0.3493, 0, 0.6939]], "relaxed_in": "r²SCAN", "starting_structure": "a calculated one from the Alexandria database"}, "values": {"filled_shells": {"La 5d": {"electrons_per_atom": 2.0, "centre_eV": -2.3, "lower_mark_eV": -5.6, "upper_mark_eV": -0.2}, "La 4f": {"electrons_per_atom": 0.2, "centre_eV": -2.02, "lower_mark_eV": -4.3, "upper_mark_eV": -0.2}, "Pd 4d": {"electrons_per_atom": 9.2, "centre_eV": -3.49, "lower_mark_eV": -4.7, "upper_mark_eV": -2.2}, "Si 3p": {"electrons_per_atom": 2.9, "centre_eV": -2.84, "lower_mark_eV": -5.1, "upper_mark_eV": -0.4}}, "states_at_the_fermi_level_per_eV_per_atom": 0.76, "mean_states_per_eV_per_atom_in_ranges_from_the_fermi_level": {"−1.5 to 0 eV": 0.55, "−0.3 to 0 eV": 0.7, "0 to 0.3 eV": 0.61, "0 to 1.5 eV": 0.7}, "shares_at_the_fermi_level_percent": {"La 5d": 41, "Si 3p": 24, "Pd 4d": 16, "La 4f": 5, "the rest": 14}, "states_at_the_fermi_level_per_eV_per_atom_of_its_element": {"La 5d": 0.95, "La 4f": 0.1, "Pd 4d": 0.28, "Si 3p": 0.82}}, "ground_state": {"method": "r²SCAN", "program": "our DFT code", "energy_above_hull_meV_per_atom": 42, "magnetic_order": "none"}, "notes_on_the_results": {"notes": ["Within 1.5 eV of the Fermi level the density of states, per eV and atom and averaged over about 0.1 eV, is highest (0.98) at +1.05 eV. Within 1.5 eV of the Fermi level it is lowest (0.43) at the lower end of that range."]}, "run_times": {"this_property": ["Our DFT code, r²SCAN single point with density of states (9 atoms, 9×9×9 k-mesh, 17×17×17 k-mesh for the density of states): 59 s on 16 vCPUs (AMD EPYC)."]}}